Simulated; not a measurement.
{"formula": "Ba2Au3In4Sn", "space_group": "P-4m2", "property": "orbital make-up of the electronic states", "method": {"name": "r²SCAN, with Löwdin's projections of the states", "program": "our DFT code", "known_error": "In our tests on 61 crystals, our DFT code and VASP agreed within 0.05 eV on a centre and 1 point on a share nine times in ten, but another choice of orbitals often changes a share by 10 to 60% of itself, and typically moves a centre by 0.1 eV, or by 0.3 for an early metal's d and 0.7 for a metal's p."}, "notes": ["Our DFT code projects the states on free atoms' orbitals, made orthogonal by Löwdin's method, and our own script averages over energy, so counts and shares are approximate.", "A shell's centre is the mean energy of the middle 80% of its filled states, over all its element's atoms, and its marks are the means around their 10% and 90% points. Its count includes its share of the bonds, so a formally empty shell has one too.", "Energies are from the Fermi level, and states are counted down to −12 eV, or −17 for Ba 5p, In 5s, In 5p, Sn 5s and Sn 5p. A shell may have gaps between its marks, so its centre is a mean and needn't be a level. Weight in a distant band can pull a mark far out, and the centre too.", "Densities of states are of both spins, and are converged to about 5%, except beside narrow peaks and in dips. Those at the Fermi level are averaged over about 0.1 eV, so beside a steep edge they take in its tail.", "The rest of the states lies in shells that aren't named, such as most elements' outer s, or in no orbital, as between the atoms. Most metals' empty p shells aren't projected on, so their neighbours' counts and shares take in part of that weight.", "The empty d shell of Ba is projected on for the shares, and not for the counts.", "The d shell of Ba is wide enough to take in part of the neighbours' states, so its weight at the Fermi level can be too high.", "These states are calculated without spin–orbit coupling, which would split Au 5d, Ba 5p, In 5p and Sn 5p."], "values": {"filled_shells": {"Ba 5p": {"electrons_per_atom": 6.0, "centre_eV": -13.84, "lower_mark_eV": -13.9, "upper_mark_eV": -13.5}, "Au 5d": {"electrons_per_atom": 9.7, "centre_eV": -4.63, "lower_mark_eV": -5.4, "upper_mark_eV": -3.7}, "In 5s": {"electrons_per_atom": 1.4, "centre_eV": -5.42, "lower_mark_eV": -8.3, "upper_mark_eV": -1.5}, "In 5p": {"electrons_per_atom": 2.4, "centre_eV": -2.71, "lower_mark_eV": -7.3, "upper_mark_eV": -0.3}, "Sn 5s": {"electrons_per_atom": 1.4, "centre_eV": -7.37, "lower_mark_eV": -9.3, "upper_mark_eV": -2.7}, "Sn 5p": {"electrons_per_atom": 2.8, "centre_eV": -3.07, "lower_mark_eV": -6.9, "upper_mark_eV": -0.7}}, "states_at_the_fermi_level_per_eV_per_atom": 0.49, "mean_states_per_eV_per_atom_in_ranges_from_the_fermi_level": {"−1.5 to 0 eV": 0.45, "−0.3 to 0 eV": 0.49, "0 to 0.3 eV": 0.44, "0 to 1.5 eV": 0.33}, "shares_at_the_fermi_level_percent": {"In 5p": 44, "Ba 5d": 25, "Sn 5p": 7, "In 5s": 6, "Au 5d": 6, "Sn 5s": 2, "the rest": 11}, "states_at_the_fermi_level_per_eV_per_atom_of_its_element": {"Ba 5d": 0.61, "Au 5d": 0.091, "In 5s": 0.073, "In 5p": 0.54, "Sn 5s": 0.074, "Sn 5p": 0.36}}, "structure": {"cell": {"a": 4.818, "c": 11.665}, "sites": [["Ba", "2g", 0, 0.5, 0.2525], ["Au", "1a", 0, 0, 0], ["Au", "2g", 0, 0.5, 0.6257], ["In", "1c", 0.5, 0.5, 0.5], ["In", "1d", 0, 0, 0.5], ["In", "2g", 0, 0.5, 0.8602], ["Sn", "1b", 0.5, 0.5, 0]], "relaxed_in": "r²SCAN", "starting_structure": "a calculated one from the Alexandria database"}, "ground_state": {"method": "r²SCAN", "program": "our DFT code", "energy_above_hull_meV_per_atom": 30, "magnetic_order": "none"}, "notes_on_the_results": {"notes": ["Within 1.5 eV of the Fermi level the density of states, per eV and atom and averaged over about 0.1 eV, is highest (0.61) at −0.50 eV. It stays above half of that from −2.63 to +1.08 eV, which reaches beyond those 1.5 eV. Within 1.5 eV of the Fermi level it is lowest (0.18) at +1.40 eV."]}, "run_times": {"this_property": ["Our DFT code, r²SCAN single point with density of states, 2 runs (10 atoms, 192 k-points, 1,176-point k-mesh for the density of states): 24 to 34 s each on 16 vCPUs (AMD EPYC).", "Of these, the runs added for the analysis of the shells (methods run: r²SCAN) used 6.4 vCPU-minutes.", "Of these, the runs added for the analysis of the Fermi level (methods run: r²SCAN) used 9.1 vCPU-minutes.", "A calculation may also rest on runs that weren't added for it."]}}